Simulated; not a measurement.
{"formula": "BaTiV2O8", "space_group": "P-3m1", "property": "vacancy", "of": {"defect": "V vacancy", "charge": 0}, "method": {"name": "r²SCAN supercell, relaxed in a fixed cell", "program": "dft", "known_error": "In 25 pure metals the vacancy's energy was 0.3 eV from the measured one on average and up to 1.1 eV off, and five vacancies other than O's in compounds with a gap were 0.2 to 1.1 eV too low; no alloy or metallic compound was checked, and of magnetic compounds only two oxides, whose O vacancies were 0.3 and 0.9 eV too high."}, "notes": ["It is in a supercell of 96 atoms that repeats every 11.0 Å.", "In the compound the chemical potential of V is at most its element's, and wherever it is lower, the vacancy costs less by as much.", "Only the neutral defect was calculated, though in a crystal with a gap a charged one may cost less.", "The remaining notes are on the crystal's structure and ground state.", "In our tests on thirteen oxides of pentavalent V, the gap in r²SCAN was from 13% narrower than the measured one to 30% wider, and more often wider."], "values": {"formation_energy_with_its_atom_put_in_its_element_eV": 11.75, "the_same_with_no_atom_moved_eV": 16.92, "element_as": "bcc V (space group Im-3m)", "change_of_net_moment_muB": 1.0}, "structure": {"cell": {"a": 5.505, "c": 7.115}, "sites": [["Ba", "1a", 0, 0, 0], ["Ti", "1b", 0, 0, 0.5], ["V", "2d", "1/3", "2/3", 0.2603], ["O", "2d", "1/3", "2/3", 0.029], ["O", "6i", 0.1607, 0.8393, 0.3331]], "relaxed_in": "r²SCAN", "starting_structure": "a calculated one, made by putting other elements into a structure from the Materials Project or the Crystallography Open Database and relaxing it with the learned potential PET-OMat"}, "ground_state": {"method": "r²SCAN", "program": "dft", "energy_above_hull_meV_per_atom": 0, "magnetic_order": "none"}, "notes_on_the_results": {"notes": ["Relaxing moves the nearest atoms: 4 O by between 0.66 Å inwards and 0.18 Å outwards. That counts only the distance from the site, and the whole move is up to 1.54 Å. The distances that shorten by 0.4 Å or more, to under 3.6 Å, are 1 O–O from 2.72 to 1.29 Å, 1 O–O from 2.85 to 1.40 Å, 1 O–Ti from 4.41 to 3.02 Å, 1 O–V from 3.99 to 3.57 Å, 1 O–O from 2.72 to 2.22 Å, 1 O–O from 4.01 to 2.95 Å and 9 more, which may include new bonds. One further O atom moves by 0.6 Å.", "The crystal's gap in r²SCAN is 2.67 eV, and the vacancy leaves 1.0 electrons in it, about 0.7 eV above the valence band. Further filled levels lie up to about 0.1 eV above the valence band.", "The vacancy is set against the supercell relaxed without it, which lies 0.12 eV under the undistorted crystal. A learned potential (PET-OMat) finds the crystal itself ready to distort, as DFT does, so DFT started from the undistorted crystal. There was no general search for other minima, and one may be lower. Five further starting structures for DFT had a new bond or two between the vacancy's anions, or one anion moved into the empty site. One of the second kind gave the lowest form. Its lead over the other forms may include the crystal's own gain. Also relaxed: the same site from a starting structure with an anion in the empty site, 0.09 eV higher (its largest move is O's 2.86 Å, its shortest new contact is O–O at 1.34 Å and its highest filled level lies about 0.6 eV above the valence band); the same site from a starting structure with bonded anions, 0.92 eV higher (its largest move is O's 2.53 Å, its shortest new contact is O–O at 1.20 Å and its highest filled level lies about 0.4 eV above the valence band); the same site from a starting structure with bonded anions, 1.58 eV higher (its largest move is O's 1.85 Å, its shortest new contact is O–O at 1.31 Å and its highest filled level lies about 1.9 eV above the valence band); the same site from the undistorted crystal, 2.62 eV higher."]}, "run_times": {"this_property": ["The learned potential PET-OMat, relaxations of a supercell with a vacancy (95 atoms, 1 defect position): 5.8 min on 16 vCPUs (AMD EPYC).", "r²SCAN relaxation in a fixed cell, 13 runs (9 k-points): from 58 s (95 atoms, spin-polarised, 5 steps) to 5.9 min (95 atoms, spin-polarised, 17 steps) on 16 vCPUs (AMD EPYC), summing to 36 min.", "r²SCAN single point, 16 runs: from 41 s to 4.8 min (both of those: 95 atoms, 9 k-points, spin-polarised) on 16 vCPUs (AMD EPYC), summing to 23 min.", "r²SCAN single point, 2 runs (12 atoms): 6 s (72 k-points) and 6 s (144 k-points) on 4 vCPUs (AMD EPYC).", "Together these used 17 vCPU-hours.", "Its runs, timed or not, include those on the perfect crystal, but not any shared ones behind its element's energy."]}}